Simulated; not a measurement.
{"formula": "Ni2Cu3Au4", "space_group": "C2/m", "property": "orbital make-up of the electronic states", "method": {"name": "r²SCAN, with Löwdin's projections of the states", "program": "our DFT code", "known_error": "In our tests on 61 crystals, our DFT code and VASP agreed within 0.05 eV on a centre and 1 point on a share nine times in ten, but another choice of orbitals often changes a share by 10 to 60% of itself, and typically moves a centre by 0.1 eV, or by 0.3 for an early metal's d and 0.7 for a metal's p."}, "notes": ["Our DFT code projects the states on free atoms' orbitals, made orthogonal by Löwdin's method, and our own script averages over energy, so counts and shares are approximate.", "A shell's centre is the mean energy of the middle 80% of its filled states, over all its element's atoms, and its marks are the means around their 10% and 90% points. Its count includes its share of the bonds, so a formally empty shell has one too.", "Energies are from the Fermi level, and states are counted down to −12 eV. A shell may have gaps between its marks, so its centre is a mean and needn't be a level. Weight in a distant band can pull a mark far out, and the centre too.", "Densities of states are of both spins, and are converged to about 5%, except beside narrow peaks and in dips. Those at the Fermi level are averaged over about 0.1 eV, so beside a steep edge they take in its tail.", "The rest of the states lies in shells that aren't named, such as most elements' outer s, or in no orbital, as between the atoms. Most metals' empty p shells aren't projected on, so their neighbours' counts and shares take in part of that weight.", "These states are calculated without spin–orbit coupling, which would split Au 5d."], "structure": {"cell": {"a": 8.165, "b": 3.945, "c": 8.011, "beta": 103.32}, "sites": [["Ni", "4i", 0.3231, 0, 0.7691], ["Cu", "2a", 0, 0, 0], ["Cu", "4i", 0.3361, 0, 0.452], ["Au", "4i", 0.0128, 0, 0.3322], ["Au", "4i", 0.3362, 0, 0.1127]], "relaxed_in": "r²SCAN", "starting_structure": "a calculated one from the Alexandria database"}, "values": {"filled_shells": {"Ni 3d": {"electrons_per_atom": 9.0, "centre_eV": -1.02, "lower_mark_eV": -3.2, "upper_mark_eV": -0.4}, "Cu 3d": {"electrons_per_atom": 9.8, "centre_eV": -2.54, "lower_mark_eV": -4.4, "upper_mark_eV": -1.6}, "Au 5d": {"electrons_per_atom": 9.7, "centre_eV": -4.84, "lower_mark_eV": -6.5, "upper_mark_eV": -2.2}}, "states_at_the_fermi_level_per_eV_per_atom": 0.43, "mean_states_per_eV_per_atom_in_ranges_from_the_fermi_level": {"−1.5 to 0 eV": 1.46, "−0.3 to 0 eV": 0.58, "0 to 0.3 eV": 0.39, "0 to 1.5 eV": 0.32}, "shares_at_the_fermi_level_percent": {"Ni 3d": 50, "Au 5d": 10, "Cu 3d": 8, "the rest": 32}, "states_at_the_fermi_level_per_eV_per_atom_of_its_element": {"Ni 3d": 0.96, "Cu 3d": 0.1, "Au 5d": 0.1}}, "ground_state": {"method": "r²SCAN", "program": "our DFT code", "energy_above_hull_meV_per_atom": 75, "magnetic_order": "none"}, "notes_on_the_results": {"notes": ["Within 1.5 eV of the Fermi level the density of states, per eV and atom and averaged over about 0.1 eV, is highest (3.15) at −0.75 eV. It stays above half of that from −0.93 to −0.48 eV. Within 1.5 eV of the Fermi level it is lowest (0.26) at the upper end of that range."]}, "run_times": {"this_property": ["Our DFT code, r²SCAN single point with density of states (9 atoms, 500 k-points, 3,249-point k-mesh for the density of states): 94 s on 16 vCPUs (Intel Xeon)."]}}